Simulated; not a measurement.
{"reaction": "AsH2(iPr) → AsH2 + iPr", "what": "Loss of iPr from isopropylarsine as a radical, in the gas", "ligands": {"iPr": "isopropyl"}, "about": "Each species is calculated as one uncharged molecule in vacuum, in its lowest form found, whatever its form in a real solid, liquid or vapour. Molecules are chosen to fill series, and some have never been made.", "series": ["Loss of iPr from MH2(iPr) as a radical, in the gas", "Loss of X from AsH2X as a radical, in the gas", "Loss of iPr from As(iPr)Z2 as a radical, in the gas"], "method": {"program": "The DFT code, in Gaussian basis sets, with all electrons and scalar relativity (X2C).", "structures": "Shapes, conformers and spins were searched with the learned potential OrbMol-v2. The lowest few of each spin were then relaxed in PBE0-D3(BJ), which also gave the harmonic vibrations. That used x2c-TZVPPall on C and H, and the energies' basis on other atoms.", "energies": "Single points on those structures, each with a search for lower electronic states, in x2c-TZVPPall (quadruple zeta from K on) with added diffuse functions, and with no counterpoise correction. Open shells are unrestricted, and so is a singlet where that lowers it. Each species has the spin that is lowest in ωB97M-V, which is the main method. ωB97M(2) is a double hybrid.", "CCSD(T)": "On restricted Hartree–Fock orbitals, in x2c-TZVPPall, plus MP2's change on going to x2c-QZVPPall with added diffuse functions. Hf to Hg instead have cc-pwCVTZ-PP and cc-pwCVQZ-PP, with core potentials. The valence is correlated, with any shells just under it, and the rest is frozen. It isn't extrapolated to a complete basis.", "thermal_terms": "An ideal gas at 1 bar, of rigid rotors with PBE0-D3(BJ)'s unscaled harmonic vibrations. The entropy of modes under about 100 cm⁻¹ is damped by Grimme's formula. Only one conformer counts, so entropies and free energies of floppy molecules are rough. All the methods share these terms, and the spin–orbit shift.", "charges_and_bond_orders": "Intrinsic charges and spin populations come from the DFT code's own form of intrinsic atomic orbitals, and bond orders are Wiberg–Mayer indices in similar orbitals.", "spin_orbit_coupling": "Only degenerate radicals' first-order lowering is counted, from their PBE0 orbitals, or for a free atom from the DFT code's built-in PBE atom."}, "check_against_measurements": "On 36 measured main-group bond enthalpies (nearly all to H, halogens or alkyls, and none of them to Ga or In), ωB97M-V is off by a mean of 10 kJ/mol (3.1%), and passes the marks that were set beforehand. Its changes between like molecules are 18% off, and 40 of the 40 clear ones have the right sign. The other methods' mean errors are PBE0-D3(BJ) 4.7% on 39, r²SCAN-D4 5.4% on 39, ωB97M(2) 3.3%, CCSD(T) 3.3% on 38. Cases that the two ωB97M functionals were probably fitted to don't count for those.", "check_of_the_search": "Of 139 random reactions that were searched again, with 2.5 times the effort and other random starts, 0 of 263 species and 2 of 32 saddles came out over 4 kJ/mol lower. The largest fall in a barrier was 41 kJ/mol (13%). The reaction enthalpies moved by a mean of 0.1 kJ/mol (0.04%). That leaves out 1 whose repeat hadn't ended.", "products_less_reactants": {"enthalpy_at_298_K_kJ_per_mol": {"ωB97M-V": 240.5, "PBE0-D3(BJ)": 235.0, "r²SCAN-D4": 218.6, "ωB97M(2)": 252.9, "CCSD(T)": 247.9}, "agreement": "The 5 values agree on its sign. They span 34 kJ/mol, or 14% of ωB97M-V's.", "its_parts_kJ_per_mol": {"ωB97M-V electronic energy": 257.7, "spin–orbit shift": 0.0, "PBE0-D3(BJ) zero-point energy": -23.8, "heating to 298 K": 6.7}, "PBE0-D3(BJ)_entropy_at_298_K_J_per_mol_K": 175, "ωB97M-V_Gibbs_energy_at_1_bar_kJ_per_mol": {"298 K": 188, "500 K": 153, "700 K": 119}, "D3(BJ)_dispersion's_part_of_PBE0's_value_kJ_per_mol": 10.7}, "the_broken_bond_in_PBE0-D3(BJ)": {"ligand": "iPr", "distances_Å": {"As–C": 1.986}, "bond_order": 0.96, "relaxed_force_constant_N_per_m": 221, "ligand's_intrinsic_charge_e": -0.11, "ligand's_Bader_charge_e": -0.22, "electronic_energy_to_part_the_unrelaxed_fragments_kJ_per_mol": 283, "their_relaxation_afterwards_kJ_per_mol": {"the rest": 0, "the ligand": -31}}, "ceilings_on_the_rate": {"method": "A rough ceiling, as no path was searched: the equilibrium constant, times the rate at which the two products would rejoin if every collision of hard spheres 5 Å across did so, and at most kT/h. A barrier to rejoining, a change of spin or the need to line up makes the real rate lower, perhaps by powers of ten. It's the forward rate alone, in the high-pressure limit, so a small molecule at a reactor's pressure can be far slower, and a surface far faster. The rates aren't checked against measurements, and an error of 10 kJ/mol changes one 8-fold at 300 °C. The methods share their entropies, whose error can be tenfold too, and isn't in the spread.", "200 °C": {"log10_of_the_rate_per_s": {"ωB97M-V": -7.6, "PBE0-D3(BJ)": -7.0, "r²SCAN-D4": -5.2, "ωB97M(2)": -8.9, "CCSD(T)": -8.4}, "spread_across_methods_in_powers_of_ten": 3.8, "in_ωB97M-V": {"set_by": "the products' parting", "ΔH_kJ_per_mol": 241, "log10_of_the_prefactor_of_exp(−ΔH/RT)_per_s": 19.0}}, "300 °C": {"log10_of_the_rate_per_s": {"ωB97M-V": -3.0, "PBE0-D3(BJ)": -2.5, "r²SCAN-D4": -1.0, "ωB97M(2)": -4.1, "CCSD(T)": -3.7}, "spread_across_methods_in_powers_of_ten": 3.1, "in_ωB97M-V": {"set_by": "the products' parting", "ΔH_kJ_per_mol": 240, "log10_of_the_prefactor_of_exp(−ΔH/RT)_per_s": 18.9}}, "400 °C": {"log10_of_the_rate_per_s": {"ωB97M-V": 0.2, "PBE0-D3(BJ)": 0.6, "r²SCAN-D4": 1.9, "ωB97M(2)": -0.8, "CCSD(T)": -0.4}, "spread_across_methods_in_powers_of_ten": 2.7, "in_ωB97M-V": {"set_by": "the products' parting", "ΔH_kJ_per_mol": 240, "log10_of_the_prefactor_of_exp(−ΔH/RT)_per_s": 18.8}}}, "species": [{"species": "AsH2(iPr)", "name": "isopropylarsine", "formula": "C3H9As", "spin": "singlet", "starts_relaxed": {"by the learned potential": 24, "by DFT, until clearly higher": 2}, "in_PBE0-D3(BJ)": {"bonds_to_the_centre": [{"ligand": "H", "count": 2, "distances_Å": {"As–H": 1.522}, "bond_order": 0.98, "relaxed_force_constant_N_per_m": 278, "ligand's_intrinsic_charge_e": -0.03}, {"ligand": "iPr", "count": 1, "distances_Å": {"As–C": 1.986}, "bond_order": 0.96, "relaxed_force_constant_N_per_m": 221, "ligand's_intrinsic_charge_e": -0.11}], "angles_degrees": {"C–As–H": [95, 96], "H–As–H": [92]}, "centre's_charge_e": {"intrinsic": 0.18, "Bader": 0.79}, "dipole_moment_D": 1.12, "highest_filled_level_eV": -7.09, "orbital_gap_eV": 6.79, "zero_point_energy_kJ_per_mol": 287.0, "entropy_at_298_K_J_per_mol_K": 337, "strongest_harmonic_infrared_bands_[cm⁻¹,km/mol]": [[2170, 96], [2184, 118], [3030, 68], [3100, 51], [3126, 21]], "atoms_Å": "As 0.000 0.000 0.000; H -0.619 -0.970 -0.995; H -0.552 1.203 -0.753; C -1.308 1.056 2.311; C -1.492 -0.072 1.308; C -2.866 -0.045 0.669; H -1.410 2.030 1.826; H -2.067 1.000 3.096; H -0.328 1.022 2.791; H -1.347 -1.029 1.819; H -3.019 0.886 0.117; H -3.649 -0.109 1.433; H -3.007 -0.872 -0.028"}}, {"species": "AsH2", "name": "arsenic dihydride", "formula": "H2As", "spin": "doublet", "⟨S²⟩_in_ωB97M-V": 0.753, "starts_relaxed": {"by the learned potential": 8, "by DFT, until clearly higher": 3}, "in_PBE0-D3(BJ)": {"bonds_to_the_centre": [{"ligand": "H", "count": 2, "distances_Å": {"As–H": 1.523}, "bond_order": 1.0, "relaxed_force_constant_N_per_m": 280, "ligand's_intrinsic_charge_e": -0.01}], "angles_degrees": {"H–As–H": [91]}, "centre's_charge_e": {"intrinsic": 0.02, "Bader": 0.55}, "centre's_intrinsic_spin_population": 1.05, "dipole_moment_D": 0.19, "highest_filled_level_eV": -6.86, "orbital_gap_eV": 3.76, "zero_point_energy_kJ_per_mol": 32.2, "entropy_at_298_K_J_per_mol_K": 225, "strongest_harmonic_infrared_bands_[cm⁻¹,km/mol]": [[1001, 18], [2181, 99], [2194, 110]], "atoms_Å": "As 0.000 0.000 0.000; H -0.343 -0.314 1.450; H 1.233 -0.890 0.081"}}, {"species": "iPr", "name": "isopropyl radical", "formula": "C3H7", "smiles": "C[CH]C", "spin": "doublet", "⟨S²⟩_in_ωB97M-V": 0.754}], "run_times": ["search over shapes, conformers and spins, with the learned potential OrbMol-v2, 3 runs (3 to 13 atoms): 10 to 40 s each on 4 vCPUs (AMD EPYC, Intel Xeon).", "PBE0-D3(BJ) relaxations and vibrations, in the DFT code, 3 runs (3 to 13 atoms): 15 to 177 s each on 4 vCPUs (AMD EPYC).", "single points in four functionals, with PBE0's charges and bond orders, in the DFT code, 3 runs (3 to 13 atoms): 12 to 119 s each on 4 vCPUs (AMD EPYC).", "CCSD(T) in a triple-zeta basis, and MP2 in a quadruple-zeta one, in the DFT code (13 atoms): 41 s on 16 vCPUs (AMD EPYC).", "CCSD(T) in a triple-zeta basis, and MP2 in a quadruple-zeta one, in the DFT code (3 atoms): 5 s on 4 vCPUs (AMD EPYC).", "CCSD(T) in a triple-zeta basis, and MP2 in a quadruple-zeta one, in the DFT code (10 atoms): 24 s on 8 vCPUs (AMD EPYC).", "PBE0-D3(BJ) single points of the two unrelaxed fragments, in the DFT code (3 atoms): 6 s on 4 vCPUs (AMD EPYC)."]}